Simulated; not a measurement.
{"formula": "Cr2GaC", "space_group": "P6_3/mmc", "property": "the elastic constants, and the bulk, shear and Young's moduli, in a hybrid", "method": {"name": "small strains in a hybrid, starting from the crystal as relaxed in B3LYP", "program": "dft", "run_in": "B3LYP", "in_general": "The crystal is strained slightly along each independent direction, in the hybrid that relaxed it and its own magnetic order. Each cell's atoms are relaxed on a coarse k-mesh, and r²SCAN's change of stress on a fine one corrects for that, except in a magnetic or correlated insulator, or where a strain nearly closes r²SCAN's gap. The moduli are Hill's means at 0 K. The DFT code relaxes the crystal and each strained cell's atoms, and gives the stresses. Our own scripts combine them and fit the constants.", "caveats": ["Those differ slightly, which adds to the error of any difference between the runs, and can by itself fail a check."]}, "caution": "Some of these results are doubtful; see the notes after them.", "values": {"bulk_modulus_in_GPa": null, "shear_modulus_in_GPa": null, "Young's_modulus_in_GPa": null}, "structure": {"cell": {"a": 3.013, "c": 12.734}, "sites": [["Cr", "4f", "1/3", "2/3", 0.5834], ["Ga", "2c", "1/3", "2/3", 0.25], ["C", "2a", 0, 0, 0]], "relaxed_in": "B3LYP", "starting_structure": "a calculated one from the Materials Project"}, "notes_on_the_results": {"notes": ["There are no reliable elastic constants in B3LYP. A strained cell lies 1.0 meV per atom lower than it would if its stress were linear in the strain, so the stresses give no reliable elastic constants. That can happen where a strain lets an open shell's orbitals or spins settle into another state, or where the crystal is near an instability.", "A linear fit to the stresses all the same gives, in GPa, C₁₁ = 241, C₁₂ = 100, C₁₃ = 41.2, C₃₃ = 227, C₄₄ = 82.5 (atoms relaxed under strains of about 2%, x along a and y in the plane of a and b). Hill's mean of those gives a bulk modulus of 118 GPa and a shear modulus of 81.0 GPa. These numbers may be far off, and don't count as results."]}, "run_times": {"this_calculation": ["r²SCAN relaxation in a fixed cell for the elastic constants, 5 runs (8 atoms, 2,904 k-points, spin-polarised): from 73 s (3 steps) to 7.7 min (4 steps) on 16 vCPUs, summing to 20 min.", "B3LYP relaxation in a fixed cell for the elastic constants, 5 runs (8 atoms, 128 k-points, spin-polarised): from 3.4 min (6 steps) to 8.8 min (5 steps) on 16 vCPUs, summing to 31 min.", "r²SCAN single point for the elastic constants, 9 runs (8 atoms, spin-polarised): from 12 s (128 k-points) to 26 s (243 k-points) on 4 vCPUs, summing to 2.4 min.", "r²SCAN single point for the elastic constants, 5 runs (8 atoms, 2,904 k-points, spin-polarised): 24 s to 2.4 min each on 16 vCPUs (AMD EPYC), summing to 5.7 min.", "B3LYP single point for the elastic constants, 4 runs (8 atoms, 243 k-points, spin-polarised): 1.9 to 6.2 min each on 16 vCPUs (AMD EPYC), summing to 16 min.", "Together these used 20 vCPU-hours."]}}